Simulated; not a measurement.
{"formula": "Ag2AuAsSe4", "space_group": "I-4", "property": "band gap", "method": {"name": "HSE06, without phonons or spin–orbit coupling, but for the values that name the coupling", "program": "dft", "known_error": "In our tests on 80 compounds of Cu or Ag, HSE06 missed the measured gap by 0.35 eV on average, and was usually too narrow."}, "notes": ["The change that spin–orbit coupling makes to the gap is from HSE06 made self-consistent with it.", "The remaining notes are on the crystal's structure and ground state.", "r²SCAN+rVV10 puts Cu's and Ag's filled d levels too high, so such a compound's gap is typically 0.6 to 1.1 eV too narrow, and can close."], "caution": "Some of these results are doubtful; see the notes after them.", "values": {"band_gap_eV": 0.06, "gap_type": "direct", "valence_top_at": "Γ", "conduction_bottom_at": "Γ", "least_direct_gap_eV": 0.06, "band_gap_with_spin_orbit_eV": 0.0}, "structure": {"cell": {"a": 5.964, "c": 11.465}, "sites": [["Ag", "2a", 0, 0, 0], ["Ag", "2c", 0, 0.5, 0.25], ["Au", "2b", 0, 0, 0.5], ["As", "2d", 0, 0.5, 0.75], ["Se", "8g", 0.2276, 0.2656, 0.6298]], "relaxed_in": "r²SCAN+rVV10", "starting_structure": "a calculated one from the Alexandria database"}, "ground_state": {"method": "r²SCAN+rVV10", "program": "dft", "energy_above_hull_meV_per_atom": 124, "band_gap_eV": 0.0, "band_gap_with_spin_orbit_eV": 0.0, "magnetic_order": "none"}, "notes_on_the_results": {"notes": ["With the coupling, any gap is under 0.05 eV."]}, "run_times": {"this_property": ["HSE06 single point with band energies, 3 runs (8 atoms, 75 k-points): from 30 s (bands at 4 k-points) to 32 s (bands at 3 k-points) on 16 vCPUs (AMD EPYC), summing to 92 s.", "HSE06 single point (8 atoms, 75 k-points): 22 s on 16 vCPUs (AMD EPYC).", "HSE06+SOC single point with band energies (8 atoms, 75 k-points, bands at 1 k-point): 2.0 min on 32 vCPUs (AMD EPYC).", "Together these used 96 vCPU-minutes."]}}